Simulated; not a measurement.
{"formula": "Tm", "space_group": "R-3m", "property": "electric field gradients and quadrupole couplings", "method": {"name": "r²SCAN", "program": "our DFT code", "known_error": "In our tests on 74 crystals, none a known magnet or with a U, 83 quadrupole couplings lay typically 10% from the measured ones, but small ones can be far off, and in four salts with nearly degenerate d orbitals Fe's Mössbauer splittings were mostly 1.6 to 3 times too large."}, "notes": ["The gradients are those of the magnetic state, whose order, uneven filling of the orbitals or slight distortion can give a site a gradient or an asymmetry that the structure's symmetry forbids.", "In our tests on five metals of lanthanides with 4f in the core, each relaxed in both codes, our DFT code's and VASP's gradients at atoms other than the lanthanide and Pt differed by up to a quarter, and small ones and their asymmetries by more.", "The remaining notes are on the crystal's structure and ground state.", "A real form can lie above another if it is made at high pressure or temperature. DFT can also misrank two forms, as r²SCAN puts rutile above anatase, and hcp Co above bcc.", "Tm is calculated as trivalent, with its 4f electrons held in the core, so their moment and levels are left out. Its PAW file is pslibrary's, regenerated with an added f projector that was set by agreement with VASP.", "r²SCAN can give a metal moments that are too large, or that the real one lacks, and can choose the wrong order."], "structure": {"cell": {"a": 3.521, "c": 25.39}, "sites": [["Tm", "3a", 0, 0, 0], ["Tm", "6c", 0, 0, 0.2222]], "relaxed_in": "r²SCAN", "starting_structure": "a calculated one from the Materials Project"}, "values": {"sites": null}, "ground_state": {"method": "r²SCAN", "program": "our DFT code", "energy_above_hull_meV_per_atom": 6, "magnetic_order_without_4f_moments": "antiferromagnetic"}, "notes_on_the_results": {"notes": ["The gradients are for atoms at rest. Vzz is the tensor's principal value of largest size, in 10²¹ V/m², and η its asymmetry. A site's number counts its element's sites in the structure's order.", "At Tm1, Vzz = +4.90 along c and η = 0.", "At Tm2, Vzz = +1.63 along c and η = 0.", "Nothing at Tm counts as a value, since the 4f electrons are frozen as a round shell, which leaves out their own gradient.", "The remaining notes are on the crystal's structure and ground state.", "The crystal lies 6 meV per atom above another structure of this formula, a measured one (COD 1540058) in space group P6_3/mmc."]}, "run_times": {"this_property": ["Our DFT code, r²SCAN single point with electric field gradients, 2 runs (3 atoms, spin-polarised): 55 s (5,488 k-points) and 1.9 min (12,250 k-points) on 16 vCPUs (AMD EPYC)."]}}